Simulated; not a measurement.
{"formula": "C10H9BrCuNS", "space_group": "P-1", "property": "refractive index and optical absorption", "method": {"name": "r²SCAN+rVV10 by independent particles, moved to HSE06's gap, without excitons, local fields, phonons or spin–orbit coupling", "program": "dft", "known_error": "In our tests on three crystals of molecules or rare-gas atoms the refractive index was 6 to 9% too high, partly because their relaxed cells are denser than the measured ones."}, "notes": ["Local fields, which are strong in a molecule or a molecular ion, would lower the index most along its bonds, and can halve the birefringence.", "The onsets rest on HSE06's gap, which is too narrow in such crystals, and leave out excitons, which lower a real edge and so take back much of that error, or reverse it. In our two tests, that gap lay 0.3 and 0.4 eV above the measured edge of absorption.", "Coordinates of k are in the reciprocal axes of the conventional cell.", "The remaining notes are on the crystal's structure and ground state.", "r²SCAN binds monovalent Cu in halides too weakly against divalent Cu and the metal, by 0.3 to 0.5 eV for each Cu atom in our tests against measurement. So it makes the real CuCl, CuBr and CuI unstable, and halides with less Cu too stable.", "r²SCAN+rVV10 puts Cu's and Ag's filled d levels too high, so such a compound's gap is typically 0.6 to 1.1 eV too narrow, and can close."], "values": {"refractive_index_at_long_wavelengths": 1.89, "electronic_permittivity": 3.57, "refractive_index_at_589_nm": 1.96, "refractive_index_at_589_nm_by_polarisation": {"at 17° from a": 1.69, "at 41° from c": 1.97, "at 45° from b": 2.18}, "birefringence_at_long_wavelengths": 0.42, "birefringence_at_589_nm": 0.495, "abbe_number": 16, "onset_of_direct_absorption_at_1_per_μm_eV": 3.24, "onset_above_band_gap_eV": 0.04, "onset_of_direct_absorption_at_10_per_μm_eV": 3.85, "direct_absorption_at_589_nm_per_μm": 0, "efficiency_of_an_ideal_solar_cell_0.5_μm_thick_by_direct_absorption_percent": 2.0}, "structure": {"cell": {"a": 7.515, "b": 7.844, "c": 9.336, "alpha": 94.02, "beta": 96.01, "gamma": 110.15}, "sites": [["N", "2i", 0.1444, 0.4594, 0.3297], ["H", "2i", -0.014, 0.4244, 0.1286], ["H", "2i", 0.0132, 0.6287, 0.236], ["H", "2i", 0.2264, 0.833, 0.4133], ["H", "2i", 0.2432, 0.9026, 0.1703], ["H", "2i", 0.3328, 0.5574, 0.0859], ["H", "2i", 0.3776, 0.9787, 0.6601], ["H", "2i", 0.4054, 0.47, 0.784], ["H", "2i", 0.4426, 0.8874, 0.0755], ["H", "2i", 0.4708, 0.7999, 0.8428], ["Cu", "2i", 0.0312, 0.1085, 0.1629], ["C", "2i", 0.0879, 0.5389, 0.2022], ["C", "2i", 0.1256, 0.2822, 0.3235], ["C", "2i", 0.2301, 0.568, 0.4605], ["C", "2i", 0.2582, 0.6398, 0.1326], ["C", "2i", 0.265, 0.7538, 0.4932], ["C", "2i", 0.2807, 0.4669, 0.565], ["C", "2i", 0.3176, 0.8187, 0.1258], ["C", "2i", 0.3505, 0.8347, 0.6319], ["C", "2i", 0.3681, 0.5492, 0.7035], ["C", "2i", 0.402, 0.7339, 0.7356], ["S", "2i", 0.2142, 0.2408, 0.4898], ["Br", "2i", 0.1996, 0.1737, 0.938]], "relaxed_in": "r²SCAN+rVV10", "starting_structure": "a measured one from the Crystallography Open Database"}, "ground_state": {"method": "r²SCAN+rVV10", "program": "dft", "energy_above_hull_meV_per_atom": 264, "magnetic_order": "none"}, "notes_on_the_results": {"notes": ["Every transition is moved up by 1.10 eV, which makes the least direct gap 3.24 eV, as in HSE06. The band gap in HSE06 is 3.20 eV, and without phonons nothing is absorbed between the two.", "The transition across r²SCAN+rVV10's least direct gap, at the zone-boundary point k = (0, 0.5, −0.5), is forbidden or nearly so: its Kane energy 2|p|²/m is under 0.01 eV. The first transition at that point whose mean Kane energy is 1 eV or more lies 2.08 eV higher.", "Some polarisation reaches 1 per μm at 3.24 eV, and at 4.05 eV all of them do, a spread of 0.81 eV. The first polarisation lies at 30° from c and the last at 53° from c, 70° apart. In between, the strongest absorption falls back to 0.01 per μm, at 3.77 eV.", "Up to 10 eV, the mean ε₂, smoothed by 0.1 eV, has 5 peaks, of which the lowest in energy and the most prominent are 2.0 at 4.0 eV, 3.0 at 5.2 eV, 3.8 at 6.7 eV and 2.7 at 9.2 eV.", "Sunlight (AM1.5G) offers 1.1 mA/cm² above the band gap of 3.20 eV, of which a film 500 nm thick on a mirror, with no reflection at its front, absorbs 0.8. With only the radiative loss of a perfect absorber with that gap, a film's efficiency would be 2.0%.", "The remaining notes are on the crystal's structure and ground state.", "Its volume ends 7% smaller than in the measured structure from which it began. The calculation leaves out thermal and zero-point expansion."]}, "run_times": {"this_property": ["HSE06 single point with band energies (46 atoms, 3×3×3 k-mesh, bands at 7 k-points): 21 s on 32 vCPUs (AMD EPYC).", "r²SCAN+rVV10 single point with independent-particle optics (46 atoms, 40 k-points, 205 bands, k·p interpolation between the k-points): 46 s on 16 vCPUs (AMD EPYC).", "r²SCAN+rVV10 single point with independent-particle optics (46 atoms, 40 k-points, 1 k-point for the optics, 62 empty bands): 22 s on 16 vCPUs (AMD EPYC).", "Together these used 29 vCPU-minutes."]}}